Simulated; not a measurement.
{"formula": "C3H4N6O", "space_group": "P2_1/c", "property": "relaxed structure and formation energy", "method": {"name": "r²SCAN+rVV10", "program": "dft", "known_error": "On molecular and organic crystals with hydrogen in our tests, none with a Hubbard U, it put 14 formation energies 0.1 eV per atom below their measured enthalpies, and made volumes 5% too small, on average. Its competing phases and elements may have used any of our builds. Put on one zero, their energies agreed within 0.13 meV per atom in nine of ten, but about one magnetic run in fifty ended in another state."}, "notes": ["The hull is built from a list of measured and predicted phases of these elements, in the same method. Most of those were relaxed by a learned potential and then loosely by DFT, which in a few left the potential's cell as it was.", "The formation energy leaves out zero-point energy, which matters with so much hydrogen.", "The cohesive energy is relative to free atoms, and not to free molecules.", "An organic compound can lie far above the hull and still keep, since its bonds change only over high barriers.", "The groups are judged by their atoms' distances, and leave out bonds to metals.", "A label such as C1 counts that element's sites, in the structure's order.", "The formation energy is relative to graphite, H₂ molecules, O₂ molecules and N₂ molecules.", "Our list of phases has no other structure of this formula, so none was compared.", "In a crystal of molecules, the gap in r²SCAN+rVV10 was typically 35 to 45% narrower than by G₀W₀ in our tests."], "values": {"formation_energy_eV_per_atom": 0.154, "energy_above_hull_meV_per_atom": 495, "cohesive_energy_eV_per_atom": 4.42, "band_gap_eV": 2.97, "gap_is_direct": false, "least_direct_gap_eV": 2.98, "density_g_per_cm3": 1.75, "volume_Å3_per_atom": 9.48, "magnetic_order": "none", "covalent_groups_of_non_metals_per_formula_unit": {"C3H4N6O": 1}, "dimensions_of_bonding": 0, "is_polar": false, "nearest_neighbours_Å": {"C–H": 1.09, "O–N": 1.23, "N–N": 1.3, "C–N": 1.31}, "neighbours": {"C1": "3 N (1 at 1.31, 1 at 1.33 and 1 at 1.37 Å)", "C2 and C3": "2 H at 1.09 Å (109 to 110° apart), 1 N at 1.46 to 1.49 Å and 1 C at 1.55 Å (N–C–C 101 to 104°)", "H1, H2, H3 and H4": "1 C at 1.09 Å", "O": "1 N at 1.23 Å", "N1 and N4": "2 C at 1.33 to 1.49 Å and 1 N at 1.32 to 1.33 Å", "N2 and N6": "2 N at 1.30 to 1.37 Å (106 to 112° apart)", "N3": "1 O at 1.23 Å and 1 N at 1.32 Å (O–N–N 113°)", "N5": "1 C at 1.31 Å and 1 N at 1.37 Å (C–N–N 103°)"}, "lowest_mixture_of_other_formulas": [{"formula": "NH4CH2O2N", "space_group": "Ibam", "share_of_atoms": 0.393, "formation_energy_eV_per_atom": -0.731, "structure_is_from": "the Materials Project"}, {"formula": "N2", "space_group": "P4_2/mnm", "share_of_atoms": 0.286, "formation_energy_eV_per_atom": -0.047, "structure_is_from": "the Materials Project"}, {"formula": "C3H6N6", "space_group": "P2_1/c", "share_of_atoms": 0.179, "formation_energy_eV_per_atom": -0.23}, {"formula": "C", "share_of_atoms": 0.143}], "energy_above_that_mixture_meV_per_atom": 495}, "measured": ["Measured at 200 K: a = 6.085 Å, b = 8.118 Å, c = 11.603 Å and β = 99.65° (Journal of Organic Chemistry, 2006; COD 4021466). The relaxed volume is 6.1% smaller. In the measured cell, the relaxed fractional coordinates put every atom but H within 0.07 Å of its measured place, and every H within 0.20 Å. A measured place of H is often rough, above all where it was found with X-rays, which hardly see H and put it too near the atom that it is bonded to.", "Measured: volume 10.09 Å³/atom (200 K, diffraction)."], "structure": {"cell": {"a": 5.944, "b": 7.892, "c": 11.443, "beta": 98.67}, "sites": [["C", "4e", 0.0304, 0.1366, 0.3909], ["C", "4e", 0.2732, 0.6849, 0.5813], ["C", "4e", 0.3328, 0.7187, 0.2001], ["H", "4e", 0.2677, 0.5483, 0.5928], ["H", "4e", 0.3614, 0.6976, 0.7767], ["H", "4e", 0.3874, 0.7174, 0.5187], ["H", "4e", 0.4797, 0.6358, 0.2005], ["O", "4e", 0.2855, 0.0286, 0.8569], ["N", "4e", 0.0455, 0.7502, 0.039], ["N", "4e", 0.1091, 0.2329, 0.0577], ["N", "4e", 0.1157, 0.014, 0.782], ["N", "4e", 0.13, 0.6112, 0.207], ["N", "4e", 0.2308, 0.0787, 0.438], ["N", "4e", 0.2741, 0.1648, 0.5429]], "relaxed_in": "r²SCAN+rVV10", "before_relaxation": {"source": "a measured one from the Crystallography Open Database", "space_group": "P2_1/c", "cell": {"a": 6.085, "b": 8.118, "c": 11.603, "beta": 99.65}, "sites": [["C", "4e", 0.0282, 0.1376, 0.3922], ["C", "4e", 0.2679, 0.6891, 0.5812], ["C", "4e", 0.3324, 0.7146, 0.1969], ["H", "4e", 0.267, 0.566, 0.5963], ["H", "4e", 0.363, 0.713, 0.7653], ["H", "4e", 0.366, 0.719, 0.5259], ["H", "4e", 0.452, 0.643, 0.19], ["O", "4e", 0.2874, 0.0263, 0.8519], ["N", "4e", 0.0435, 0.7488, 0.0399], ["N", "4e", 0.1136, 0.2306, 0.0557], ["N", "4e", 0.1191, 0.0115, 0.7786], ["N", "4e", 0.1334, 0.6116, 0.2045], ["N", "4e", 0.2269, 0.0833, 0.4376], ["N", "4e", 0.275, 0.1709, 0.5412]]}}, "notes_on_the_results": {"notes": ["DFT reaches this structure both by itself and after a learned potential has taken the relaxation's first steps. No distortion of lower symmetry was looked for, except any that an order of spins or orbitals brings, so the crystal may be unstable against one.", "Its volume ends 6% smaller than in the measured structure from which it began. The calculation leaves out thermal and zero-point expansion.", "The strongest bonds, judged by their lengths, form separate C₃H₄ON₆ groups, and the shortest contact between those is H–N at 2.42 Å. Between atoms other than H it is C–O at 2.89 Å.", "The relaxed crystal is itself among the listed phases, and the Materials Project or the COD lists a sample in its space group.", "No moments survive from a start with parallel spins.", "The band gap is indirect, from a point near k = (0.08, 0.33, 0.17) to the zone-boundary point k = (0.5, 0, 0). The least direct gap lies at the zone-boundary point k = (0.5, 0, 0). Here k is in the reciprocal axes of the conventional cell."]}, "run_times": {"relaxation_and_ground_state": ["The learned potential PET-MAD, first guess at the structure, which DFT may not use (56 atoms): 36 s on 4 vCPUs (AMD EPYC).", "r²SCAN+rVV10 single point, 2 runs (56 atoms, 16 k-points, spin-polarised): 7 to 8 s each on 16 vCPUs (AMD EPYC).", "r²SCAN+rVV10 relaxation, 4 runs (56 atoms): from 8 s (12 k-points, 3 steps) to 25 s (16 k-points, 18 steps) on 16 vCPUs, summing to 60 s.", "r²SCAN+rVV10 single point with band energies, 2 runs (56 atoms, 24 k-points): 9 s (bands at 13 k-points) and 46 s (bands at 76 k-points) on 16 vCPUs.", "Together these used 37 vCPU-minutes."]}}